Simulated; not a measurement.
{"formula": "Hf2ZrNi2Pd2As4", "space_group": "Pm", "property": "plasma frequency and Fermi velocity", "method": {"name": "r²SCAN", "program": "The DFT code and BoltzTraP2 26.3.1", "known_error": "In our tests on 28 metals, its plasma frequencies missed the measured ones by 13% in the median and were mostly too high, most of all in the magnets Fe and FeSn, at 1.7 and 2.6 times the measured."}, "notes": ["BoltzTraP2 interpolated the bands from 2184 irreducible k-points. The sums over the Fermi surface are at 300 K, without spin–orbit coupling. The plasma frequency is Drude's, unscreened. All electrons are taken to have one mean free path λ, which isn't calculated. Correlations that make electrons heavier are left out."], "caution": "Some of these results are doubtful; see the notes after them.", "structure": {"cell": {"a": 6.561, "b": 3.854, "c": 7.388, "beta": 90.92}, "sites": [["Hf", "1a", 0, 0, 0], ["Hf", "1b", 0.4429, 0.5, 0.517], ["Zr", "1a", 0.5122, 0, 0.1304], ["Ni", "1a", 0.5965, 0, 0.7659], ["Ni", "1b", 0.3562, 0.5, 0.877], ["Pd", "1a", 0.1208, 0, 0.3902], ["Pd", "1b", 0.8213, 0.5, 0.2607], ["As", "1a", 0.2236, 0, 0.7145], ["As", "1a", 0.7257, 0, 0.467], ["As", "1b", 0.2253, 0.5, 0.1817], ["As", "1b", 0.7257, 0.5, 0.9139]], "relaxed_in": "r²SCAN", "starting_structure": "a calculated one from the Open Quantum Materials Database"}, "values": {"plasma_frequency_eV": 0.96, "rms_fermi_velocity_1e5_m_per_s": 2.49, "resistivity_times_mean_free_path_1e-16_ohm_m2": 143, "lowest_plasma_frequency_eV": 0.68, "highest_plasma_frequency_eV": 1.12, "resistivity_times_mean_free_path_along_best_axis_1e-16_ohm_m2": 98.7, "resistivity_times_mean_free_path_along_worst_axis_1e-16_ohm_m2": 259}, "ground_state": {"method": "r²SCAN", "program": "dft", "energy_above_hull_meV_per_atom": 10, "magnetic_order": "none"}, "notes_on_the_results": {"notes": ["The plasma frequency is 1.12 eV along b, 1.01 at 8° from [10−1] and 0.68 along [101], with a root mean square of 0.96. On their own k-mesh, these sums have 0.096 states per eV and atom at the Fermi level.", "The resistivity times λ is 98.7 × 10⁻¹⁶ Ω m² along b, 143 at 8° from [10−1] and 259 along [101], with a harmonic mean of 143.", "In this method it has few carriers, whose number rests on a slight overlap of the bands, so these figures are only rough."]}, "run_times": {"this_property": ["r²SCAN single point with band energies, 8 runs (11 atoms, 240 k-points): from 14 s (bands at 117 k-points) to 1.9 min (bands at 1,092 k-points) on 16 vCPUs (AMD EPYC), summing to 5.8 min.", "BoltzTraP2, band interpolation and Boltzmann transport, 4 runs (11 atoms, 3 bands): from 3 s (117 irreducible k-points) to 25 s (2,184 irreducible k-points) on 4 vCPUs (AMD EPYC), summing to 35 s.", "Together these used 95 vCPU-minutes."]}}